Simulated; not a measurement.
{"formula": "CaBi2TeO8", "space_group": "Cmmm", "property": "plasma frequency and Fermi velocity", "method": {"name": "r²SCAN", "program": "The DFT code and BoltzTraP2 26.3.1", "known_error": "In our tests on 28 metals, its plasma frequencies missed the measured ones by 13% in the median and were mostly too high, most of all in the magnets Fe and FeSn, at 1.7 and 2.6 times the measured."}, "notes": ["BoltzTraP2 interpolated the bands from 532 irreducible k-points. The sums over the Fermi surface are at 300 K, without spin–orbit coupling. The plasma frequency is Drude's, unscreened. All electrons are taken to have one mean free path λ, which isn't calculated. Correlations that make electrons heavier are left out."], "caution": "The crystal's structure or ground state is in some doubt; see the notes after the results.", "structure": {"cell": {"a": 6.997, "b": 7.084, "c": 6.887}, "sites": [["Ca", "2a", 0, 0, 0], ["Bi", "4l", 0, 0.5, 0.2507], ["Te", "2d", 0, 0, 0.5], ["O", "4i", 0, 0.3189, 0], ["O", "4j", 0, 0.2787, 0.5], ["O", "8o", 0.1837, 0, 0.2908]], "relaxed_in": "r²SCAN", "starting_structure": "a calculated one from the Alexandria database"}, "values": {"plasma_frequency_eV": 2.02, "rms_fermi_velocity_1e5_m_per_s": 4.13, "resistivity_times_mean_free_path_1e-16_ohm_m2": 51.1, "lowest_plasma_frequency_eV": 0.9, "highest_plasma_frequency_eV": 2.57, "resistivity_times_mean_free_path_along_best_axis_1e-16_ohm_m2": 31.5, "resistivity_times_mean_free_path_along_worst_axis_1e-16_ohm_m2": 211}, "ground_state": {"method": "r²SCAN", "program": "dft", "energy_above_hull_meV_per_atom": 109, "magnetic_order": "none"}, "notes_on_the_results": {"notes": ["The plasma frequency is 2.57 eV along c, 2.20 along a and 0.90 along b, with a root mean square of 2.02. On their own k-mesh, these sums have 0.13 states per eV and atom at the Fermi level.", "The resistivity times λ is 31.5 × 10⁻¹⁶ Ω m² along c, 45.0 along a and 211 along b, with a harmonic mean of 51.1.", "The remaining notes are on the crystal's structure and ground state.", "By the formula's charges, its Bi has a partly filled s shell, so in the real crystal those ions may split into two valences and open a gap. In our tests BaBiO₃, SrBiO₃ and BiO₂ were metals with one Bi site, but had gaps in lower forms with two."]}, "run_times": {"this_property": ["r²SCAN single point with band energies, 5 runs (12 atoms, 256 k-points): from 9 s (bands at 203 k-points) to 13 s (bands at 532 k-points) on 16 vCPUs (AMD EPYC), summing to 57 s.", "BoltzTraP2, band interpolation and Boltzmann transport, 3 runs (12 atoms, 2 bands): from 2 s (93 irreducible k-points) to 3 s (532 irreducible k-points) on 4 vCPUs (Intel Xeon), summing to 7 s.", "Together these used 16 vCPU-minutes."]}}